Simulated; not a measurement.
{"formula": "Cu3VS4", "space_group": "P-43m", "property": "the electronic and static permittivities, Born charges and optical vibrations at Γ", "method": {"name": "the dielectric response, starting from the crystal as relaxed in r²SCAN", "program": "our DFT code", "run_in": "r²SCAN", "as_run": ["Our DFT code calculated the response to a field and the vibrations at Γ by perturbation theory in r²SCAN, for the relaxed crystal."], "by_quantity": ["birefringence: r²SCAN, of the electrons alone, at long wavelengths; in size", "refractive index: r²SCAN, of the electrons alone, at long wavelengths"], "in_general": "Perturbation theory gives the electronic permittivity and, except in most magnets, the Born charges. Where it can't take the ground state's functional, another stands in. Harmonic vibrations give the ions' part. Against measurements, r²SCAN's electronic permittivity was typically 5% off (HSE06's 2%), at worst 31% high or 66% low, and the top frequency 3%. Across 120 crystals, r²SCAN's static permittivity was typically 4% off below 20, and 21% above. Our DFT code gives the electrons' response and force constants. A repeat uses VASP. Our own scripts take slopes where runs give only forces or Berry phases, impose symmetry and sum rules, find the modes, and apply Gonze and Lee's formulas."}, "notes": ["Our DFT code calculated the response to a field and the vibrations at Γ by perturbation theory in r²SCAN, for the relaxed crystal."], "values": {"electronic_permittivity": 6.83, "static_permittivity": 7.2, "refractive_index": 2.613, "birefringence": 0, "lowest_optical_vibration_at_Γ_in_cm⁻¹": 93, "highest_vibration_at_Γ_without_the_longitudinal_shift_in_cm⁻¹": 452, "highest_vibration_at_Γ_with_the_longitudinal_shift_in_cm⁻¹": 460}, "structure": {"cell": {"a": 5.377}, "sites": [["Cu", "3c", 0, 0.5, 0.5], ["V", "1b", 0.5, 0.5, 0.5], ["S", "4e", 0.2634, 0.2634, 0.2634]], "relaxed_in": "r²SCAN", "starting_structure": "a measured one from the Crystallography Open Database"}, "notes_on_the_results": {"notes": ["Electronic permittivity ε∞, with the ions held: 6.83. Well below the gap and above the vibrations, the mean gives a refractive index of 2.613.", "Born charges in e, as means over directions: Cu +0.16 (principal values −0.16, +0.33 and +0.33), V +1.56, S −0.51 (principal values −1.75, +0.11 and +0.11).", "Static permittivity, with the ions free and the cell held: 7.18. Of the 0.35 that the ions add to the mean, 0.25 comes from the vibration at 452 cm⁻¹ (kinetic energy 51% V and 47% S), 0.07 from that at 211 cm⁻¹ (40% Cu, 34% S and 26% V) and 0.03 from that at 292 cm⁻¹ (83% S and 14% Cu). The polar vibrations' mean frequency, weighted by what each adds and taken over inverse squares, is 333 cm⁻¹.", "Optical vibrations at Γ, without the longitudinal shift, in cm⁻¹: 93 (×3), 158* (×3), 211* (×3), 270 (×3), 292* (×3), 312 (×2), 396, 452* (×3). Those marked * are infrared-active. The lowest one's kinetic energy is 85% Cu and 15% S, and the highest one's 51% V and 47% S. With the field that a long polar wave brings, the highest frequency in any direction is 460 cm⁻¹."]}, "run_times": {"this_calculation": ["Our DFT code, r²SCAN DFPT Γ-point phonons, permittivity and Born charges with their ground state (8 atoms, 5×5×5 k-mesh, 6×6×6 k-mesh for the field's response in a reduced basis, 10×10×10 k-mesh for the sum of the electric susceptibility): 41 s on 16 vCPUs (AMD EPYC)."]}}